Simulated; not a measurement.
{"material": "amorphous Lu₀.₇Mg₀.₃O₁.₃₅ on 4H-SiC", "family": "amorphous insulators on GaN and silicon carbide", "design": {"channel": "4H-SiC", "host": "Lu", "guest": "Mg", "share": 0.3, "nitrogen": 0}, "what": "one cell of amorphous Lu₀.₇Mg₀.₃O₁.₃₅", "formula": "Lu32Mg14O62", "method": "Quenched from the melt with the learned potential PET-MAD, which also gave the vibrations, and relaxed with its cell in r²SCAN (our DFT code). The gap with vibrations is from one snapshot, so its difference from the gap at rest is noisy. A gap is at Γ. It passes over one filled level for every 20 anions, and up to as many empty ones that are spread over fewer than ten atoms. The optical permittivity is from r²SCAN in VASP.", "check_against_measurements": {"summary": "Barriers for holes were compared with 18 photoemission values from three groups, mostly of simple oxides on GaN. A change of insulator within one group's values was 0.63 eV off, against 1.03 eV for predicting no change, but among the metal oxides alone it was hardly better than predicting no change. Barriers for electrons failed the same check (1.6 eV off, no better than no change), and oxynitrides, the interface's own dipole and the other properties are unchecked.", "properties": {"barrier for holes": {"bar": "missed, with an error in a change of 0.63 eV, where 0.5 was allowed and predicting no change gives 1.03", "least_change_taken_as_resolved": "0.65 eV"}}, "failed": {"barrier for electrons": "an error in a change of 1.63 eV, against a bar of 0.50 and 1.60 for predicting no change"}}, "known_limit": "Against 12 measured cases on GaN and SiC, ten of this method's conduction edges were within about 0.8 eV, as often high as low. MgO's was about 3 eV too low, and that of an oxide of Al and Ti 1.5 eV too high. So a change in the barrier for electrons between insulators was no better than predicting none.", "caveats": ["By our own rule, a cell is partly crystallised if its cations' strongest Bragg peak is over half a perfect crystal's. Glassy ones have 0.15 to 0.4 of it, and some lie between.", "The hybrid's gaps of these glasses can miss those of real films by about 2 eV either way. Silica's is 9.9 eV against a measured 8.9 (Afanas'ev and Stesmans, 2000), and MgO's barriers on GaN are 2.3 eV for holes and 0.1 for electrons, against a measured 1.2 and 2.8 (Supardan and colleagues, 2019)."], "quench_ps": 14.4, "partly_crystallised": false, "density_g_cm3": 7.907, "optical_permittivity_zz": 3.493, "gap_ev": {"r2scan": 3.592, "hse06": 4.719, "dielectric_dependent_pbe0": 5.787, "dielectric_dependent_pbe0_with_vibrations": 5.693}, "cations": {"Lu": {"anions_around": 5.844, "median_bond_angstrom": 2.221}, "Mg": {"anions_around": 4.643, "median_bond_angstrom": 2.018}}, "largest_force_left_ev_angstrom": 0.012, "structure_from_learned_potential": {"lattice_angstrom": [[11.322, 0.0, 0.0], [0.0, 11.322, 0.0], [0.0, 0.0, 11.322]], "sites_fractional": [["O", 0.6001, 0.1875, 0.5947], ["O", 0.5448, 0.6574, 0.6918], ["Lu", 0.5435, 0.9732, 0.5065], ["O", 0.216, 0.349, 0.4254], ["O", 0.0294, 0.6078, 0.4699], ["Mg", 0.7178, 0.7395, 0.0467], ["O", 0.1486, 0.0483, 0.8192], ["Mg", 0.0186, 0.8748, 0.0507], ["O", 0.5787, 0.9702, 0.928], ["Lu", 0.9905, 0.0515, 0.385], ["O", 0.7272, 0.7339, 0.8742], ["Lu", 0.6831, 0.5602, 0.8073], ["O", 0.7338, 0.4248, 0.672], ["Mg", 0.692, 0.1193, 0.2891], ["O", 0.2043, 0.2956, 0.8909], ["Mg", 0.4206, 0.3088, 0.8861], ["O", 0.7985, 0.4851, 0.9341], ["Mg", 0.2348, 0.6396, 0.2016], ["Lu", 0.7254, 0.4713, 0.2868], ["O", 0.9156, 0.8742, 0.4302], ["O", 0.4151, 0.8812, 0.1635], ["O", 0.3031, 0.6078, 0.0397], ["Mg", 0.2401, 0.9196, 0.2042], ["Lu", 0.5528, 0.7825, 0.2352], ["Lu", 0.2293, 0.2011, 0.2818], ["Lu", 0.2185, 0.4095, 0.0515], ["O", 0.0384, 0.2303, 0.3407], ["O", 0.1075, 0.7745, 0.7752], ["Mg", 0.0778, 0.2724, 0.5166], ["O", 0.1738, 0.0213, 0.3381], ["Lu", 0.0653, 0.4115, 0.8007], ["Lu", 0.8081, 0.9202, 0.5738], ["Mg", 0.6332, 0.681, 0.5421], ["Lu", 0.776, 0.3013, 0.8807], ["Lu", 0.9078, 0.7457, 0.7902], ["O", 0.5253, 0.7915, 0.4445], ["O", 0.1423, 0.1168, 0.5676], ["O", 0.1231, 0.2549, 0.1179], ["O", 0.8552, 0.0847, 0.2468], ["Lu", 0.1915, 0.1318, 0.9846], ["O", 0.4031, 0.3593, 0.047], ["O", 0.756, 0.6214, 0.1683], ["Lu", 0.7842, 0.2606, 0.5315], ["Lu", 0.1492, 0.67, 0.9289], ["O", 0.5141, 0.5098, 0.8753], ["O", 0.2191, 0.7771, 0.3145], ["O", 0.0508, 0.6151, 0.2146], ["Lu", 0.2635, 0.0015, 0.5014], ["Lu", 0.3824, 0.4493, 0.3401], ["O", 0.2321, 0.5651, 0.7797], ["Lu", 0.9401, 0.2395, 0.1716], ["O", 0.9298, 0.3779, 0.4938], ["O", 0.9859, 0.884, 0.215], ["Lu", 0.4854, 0.5359, 0.0626], ["O", 0.151, 0.3433, 0.6536], ["O", 0.6268, 0.9351, 0.671], ["O", 0.291, 0.5711, 0.5205], ["O", 0.3679, 0.0261, 0.6705], ["Lu", 0.1449, 0.647, 0.6313], ["Lu", 0.95, 0.0765, 0.8043], ["O", 0.6874, 0.9768, 0.3948], ["Mg", 0.3724, 0.7762, 0.0252], ["O", 0.0718, 0.5, 0.9749], ["O", 0.588, 0.2771, 0.8355], ["Mg", 0.8201, 0.9094, 0.2742], ["O", 0.5953, 0.1319, 0.1424], ["Lu", 0.5715, 0.0975, 0.7797], ["Lu", 0.0341, 0.7536, 0.3384], ["O", 0.7578, 0.1051, 0.8405], ["Mg", 0.4002, 0.6094, 0.7849], ["O", 0.9607, 0.7254, 0.9773], ["O", 0.7071, 0.8805, 0.1476], ["O", 0.3825, 0.7832, 0.8481], ["Lu", 0.5517, 0.3585, 0.6605], ["O", 0.3818, 0.1301, 0.9066], ["Lu", 0.4575, 0.039, 0.0614], ["Lu", 0.5726, 0.819, 0.8092], ["O", 0.8015, 0.2321, 0.0479], ["Lu", 0.061, 0.4559, 0.341], ["O", 0.3797, 0.3253, 0.7169], ["Lu", 0.8681, 0.5466, 0.5624], ["O", 0.2849, 0.0778, 0.1346], ["O", 0.9814, 0.5739, 0.7189], ["O", 0.6821, 0.2709, 0.372], ["O", 0.9092, 0.9161, 0.724], ["Lu", 0.348, 0.7219, 0.4393], ["O", 0.9047, 0.4178, 0.2216], ["O", 0.9432, 0.2691, 0.7998], ["Lu", 0.7553, 0.0483, 0.0273], ["O", 0.7872, 0.7171, 0.6289], ["O", 0.4624, 0.3887, 0.5002], ["O", 0.9521, 0.0235, 0.986], ["O", 0.4145, 0.6367, 0.2756], ["Mg", 0.5028, 0.2329, 0.4311], ["O", 0.5422, 0.715, 0.0525], ["O", 0.7176, 0.5671, 0.4424], ["Lu", 0.2531, 0.8964, 0.7625], ["O", 0.5579, 0.445, 0.2119], ["O", 0.8779, 0.1022, 0.5388], ["Lu", 0.2476, 0.1874, 0.7223], ["O", 0.2478, 0.8211, 0.5776], ["O", 0.2251, 0.4665, 0.231], ["O", 0.1956, 0.8338, 0.0398], ["Mg", 0.5162, 0.2866, 0.1612], ["O", 0.4069, 0.2698, 0.288], ["Mg", 0.2948, 0.406, 0.5786], ["Lu", 0.9161, 0.5586, 0.0789], ["O", 0.416, 0.0768, 0.4265]]}, "structure_after_r2scan": {"lattice_angstrom": [[11.173, -0.156, 0.092], [-0.156, 11.387, -0.129], [0.092, -0.129, 11.446]], "sites_fractional": [["O", 0.6009, 0.1759, 0.5843], ["O", 0.5404, 0.6394, 0.7085], ["Lu", 0.5451, 0.9808, 0.5069], ["O", 0.2077, 0.3595, 0.4252], ["O", 0.0349, 0.6121, 0.4732], ["Mg", 0.7184, 0.7341, 0.0469], ["O", 0.1521, 0.0578, 0.8116], ["Mg", 0.0184, 0.8584, 0.0696], ["O", 0.5911, 0.9742, 0.9248], ["Lu", 0.9873, 0.0445, 0.3947], ["O", 0.7306, 0.7271, 0.8774], ["Lu", 0.6934, 0.55, 0.8109], ["O", 0.7349, 0.4285, 0.6521], ["Mg", 0.6734, 0.1157, 0.2701], ["O", 0.1862, 0.2868, 0.9012], ["Mg", 0.4758, 0.331, 0.8977], ["O", 0.8191, 0.4731, 0.9236], ["Mg", 0.2262, 0.6531, 0.1938], ["Lu", 0.7171, 0.4776, 0.2908], ["O", 0.8892, 0.8674, 0.4304], ["O", 0.413, 0.9041, 0.159], ["O", 0.3097, 0.6033, 0.0328], ["Mg", 0.2357, 0.9243, 0.2057], ["Lu", 0.5529, 0.8202, 0.2351], ["Lu", 0.2137, 0.2011, 0.2715], ["Lu", 0.2204, 0.4051, 0.0523], ["O", 0.0309, 0.2238, 0.3507], ["O", 0.1168, 0.7732, 0.7824], ["Mg", 0.0836, 0.2738, 0.5194], ["O", 0.1756, 0.0304, 0.3376], ["Lu", 0.077, 0.4125, 0.7955], ["Lu", 0.8008, 0.8937, 0.5915], ["Mg", 0.6219, 0.672, 0.554], ["Lu", 0.8007, 0.2891, 0.8787], ["Lu", 0.9163, 0.7416, 0.7975], ["O", 0.5261, 0.7912, 0.4628], ["O", 0.0973, 0.0986, 0.5616], ["O", 0.1027, 0.2626, 0.1272], ["O", 0.8441, 0.0882, 0.2704], ["Lu", 0.1219, 0.124, 0.9902], ["O", 0.4071, 0.3652, 0.0497], ["O", 0.7418, 0.6038, 0.152], ["Lu", 0.7861, 0.2533, 0.5167], ["Lu", 0.1576, 0.6668, 0.9298], ["O", 0.5355, 0.5074, 0.9046], ["O", 0.2145, 0.7861, 0.3215], ["O", 0.0388, 0.62, 0.22], ["Lu", 0.2527, 0.0067, 0.5059], ["Lu", 0.3724, 0.4546, 0.3444], ["O", 0.2329, 0.5607, 0.7726], ["Lu", 0.9227, 0.2423, 0.1943], ["O", 0.9349, 0.3779, 0.4972], ["O", 0.9908, 0.8952, 0.2316], ["Lu", 0.4896, 0.5516, 0.0862], ["O", 0.1742, 0.3225, 0.6592], ["O", 0.6193, 0.9242, 0.6743], ["O", 0.2987, 0.574, 0.5149], ["O", 0.3584, 0.0416, 0.6637], ["Lu", 0.1525, 0.6529, 0.6316], ["Lu", 0.9722, 0.088, 0.7209], ["O", 0.6448, 0.9638, 0.3482], ["Mg", 0.3727, 0.7815, 0.0335], ["O", 0.0784, 0.4983, 0.9734], ["O", 0.6228, 0.2842, 0.8165], ["Mg", 0.8143, 0.9154, 0.2736], ["O", 0.5781, 0.1435, 0.1322], ["Lu", 0.5932, 0.0952, 0.7775], ["Lu", 0.0277, 0.7557, 0.3451], ["O", 0.782, 0.097, 0.8242], ["Mg", 0.4073, 0.5494, 0.7903], ["O", 0.9616, 0.7162, 0.9826], ["O", 0.7251, 0.8822, 0.1325], ["O", 0.3775, 0.8216, 0.8669], ["Lu", 0.5616, 0.35, 0.6463], ["O", 0.426, 0.1554, 0.8805], ["Lu", 0.4482, 0.051, 0.0377], ["Lu", 0.5678, 0.8095, 0.8209], ["O", 0.8201, 0.2128, 0.0425], ["Lu", 0.0589, 0.4622, 0.3446], ["O", 0.3997, 0.3731, 0.7418], ["Lu", 0.8681, 0.5459, 0.5636], ["O", 0.2573, 0.0763, 0.1044], ["O", 0.9858, 0.5745, 0.7169], ["O", 0.676, 0.2678, 0.364], ["O", 0.9241, 0.906, 0.7184], ["Lu", 0.3492, 0.7281, 0.4345], ["O", 0.8959, 0.4216, 0.2309], ["O", 0.9514, 0.2712, 0.7688], ["Lu", 0.777, 0.0319, 0.0032], ["O", 0.7833, 0.7077, 0.6425], ["O", 0.4547, 0.378, 0.4998], ["O", 0.9684, 0.0053, 0.9983], ["O", 0.4144, 0.6514, 0.2673], ["Mg", 0.4917, 0.2286, 0.4201], ["O", 0.5411, 0.7313, 0.0539], ["O", 0.7189, 0.5745, 0.444], ["Lu", 0.2554, 0.9056, 0.7598], ["O", 0.5435, 0.4473, 0.2315], ["O", 0.857, 0.0882, 0.5539], ["Lu", 0.2819, 0.2, 0.7581], ["O", 0.246, 0.8269, 0.5766], ["O", 0.2218, 0.4777, 0.2302], ["O", 0.1923, 0.8037, 0.0705], ["Mg", 0.5038, 0.2924, 0.1661], ["O", 0.3899, 0.2695, 0.2883], ["Mg", 0.2992, 0.4121, 0.5811], ["Lu", 0.9163, 0.5505, 0.0768], ["O", 0.4127, 0.0702, 0.4271]]}, "run_times": ["r²SCAN and HSE06 on the channel's crystal in our DFT code (8 atoms): 8 s on 16 vCPUs (Intel Xeon).", "melt, quench and vibrations of the glass with PET-MAD, 6 runs (108 atoms): 1,909 to 2,036 s each on 4 vCPUs (AMD EPYC).", "r²SCAN relaxation of the glass in our DFT code, 6 runs (108 atoms): 130 to 658 s each on 16 vCPUs (AMD EPYC, Intel Xeon).", "levels of the glass in our DFT code, once with HSE06 and twice with dielectric-dependent PBE0, 6 runs (108 atoms): 650 to 868 s each on 16 vCPUs (AMD EPYC, Intel Xeon).", "melt and quench of the insulator on the channel with PET-MAD, 10 runs (281 atoms): 825 to 1,439 s each on 16 vCPUs (AMD EPYC, Intel Xeon).", "r²SCAN relaxation of the stack in our DFT code, 10 runs (377 atoms): 277 to 1,169 s each on 16 vCPUs (Intel Xeon)."]}